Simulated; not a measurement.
{"formula": "B4C", "space_group": "R-3m", "property": "the elastic constants, and the bulk, shear and Young's moduli", "method": {"name": "small strains, starting from the crystal as relaxed in r²SCAN+D4", "program": "our DFT code", "run_in": "r²SCAN+D4", "as_run": ["Our DFT code strained the relaxed crystal, in r²SCAN+D4."], "in_general": "The cell is strained slightly along each independent direction, its atoms are relaxed, and the elastic constants are read from the stresses, in the ground state's own method and magnetic order. The moduli are Hill's means for a dense polycrystal at 0 K. They say how a perfect crystal gives at first, and nothing of when it yields or breaks. Our DFT code, VASP or ABINIT gives the forces and stresses, and our own scripts fit the constants to them. Outside our DFT code they also relax the atoms, and they correct VASP's stress for its cutoff.", "caveats": ["This is the ideal B₁₂(CCC) structure that was first published. Real boron carbide has mostly B₁₁C icosahedra and C–B–C chains, and a model of that is calculated apart."]}, "notes": ["Our DFT code strained the relaxed crystal, in r²SCAN+D4."], "values": {"bulk_modulus_in_GPa": 238, "shear_modulus_in_GPa": 190, "Young's_modulus_in_GPa": 450}, "structure": {"cell": {"a": 5.62, "c": 12.048}, "sites": [["B", "18h", 0.1079, 0.8921, 0.3861], ["B", "18h", 0.1659, 0.8341, 0.1405], ["C", "3a", 0, 0, 0], ["C", "6c", 0, 0, 0.1099]], "relaxed_in": "r²SCAN+D4", "starting_structure": "a calculated one from the Materials Project"}, "notes_on_the_results": {"notes": ["Elastic constants in GPa (atoms relaxed under strains of about 1%, x along a and y in the plane of a and b): C₁₁ = 528, C₁₂ = 116, C₁₃ = 74.5, C₃₃ = 554, C₄₄ = 156, C₁₄ = 18.2.", "A polycrystal, by Hill's mean: bulk modulus 238 GPa, shear modulus 190 GPa, Young's modulus 450 GPa, Poisson's ratio 0.18.", "A scan of these strained cells with the program dftd4 found no sharp step in D4."]}, "run_times": {"this_calculation": ["Our DFT code, r²SCAN+D4 relaxation in a fixed cell for the elastic constants, 4 runs (15 atoms, 175 k-points, 5 steps): 9 to 27 s each on 16 vCPUs (Intel Xeon), summing to 72 s.", "Our DFT code, r²SCAN+D4 relaxation in a fixed cell for the elastic constants (15 atoms, 175 k-points, 2 steps): 15 s on 4 vCPUs (Intel Xeon).", "dftd4, D4 dispersion coefficients under strain (15 atoms): 2 s on 4 vCPUs (AMD EPYC).", "Together these used 20 vCPU-minutes."]}}